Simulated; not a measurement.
{"formula": "Hf4AlAsN2", "space_group": "P-6m2", "property": "plasma frequency and Fermi velocity", "method": {"name": "r²SCAN", "program": "The DFT code and BoltzTraP2 26.3.1", "known_error": "In our tests on 28 metals, its plasma frequencies missed the measured ones by 13% in the median and were mostly too high, most of all in the magnets Fe and FeSn, at 1.7 and 2.6 times the measured."}, "notes": ["BoltzTraP2 interpolated the bands from 320 irreducible k-points. The sums over the Fermi surface are at 300 K, without spin–orbit coupling. The plasma frequency is Drude's, unscreened. All electrons are taken to have one mean free path λ, which isn't calculated. Correlations that make electrons heavier are left out."], "structure": {"cell": {"a": 3.293, "c": 13.18}, "sites": [["Hf", "2g", 0, 0, 0.3577], ["Hf", "2h", "1/3", "2/3", 0.1703], ["Al", "1a", 0, 0, 0], ["As", "1d", "1/3", "2/3", 0.5], ["N", "2i", "2/3", "1/3", 0.2637]], "relaxed_in": "r²SCAN", "starting_structure": "a calculated one from the Open Quantum Materials Database"}, "values": {"plasma_frequency_eV": 3.33, "rms_fermi_velocity_1e5_m_per_s": 4.74, "resistivity_times_mean_free_path_1e-16_ohm_m2": 21.7, "lowest_plasma_frequency_eV": 2.79, "highest_plasma_frequency_eV": 3.57, "resistivity_times_mean_free_path_along_best_axis_1e-16_ohm_m2": 19.6, "resistivity_times_mean_free_path_along_worst_axis_1e-16_ohm_m2": 27.7}, "ground_state": {"method": "r²SCAN", "program": "dft", "energy_above_hull_meV_per_atom": 119, "magnetic_order": "none"}, "notes_on_the_results": {"notes": ["The plasma frequency is 3.57 eV in the ab plane and 2.79 along c, with a root mean square of 3.33. On their own k-mesh, these sums have 0.29 states per eV and atom at the Fermi level.", "The resistivity times λ is 19.6 × 10⁻¹⁶ Ω m² in the ab plane and 27.7 along c, with a harmonic mean of 21.7."]}, "run_times": {"this_property": ["r²SCAN single point with band energies, 2 runs (8 atoms, 432 k-points): 37 s (bands at 72 k-points) and 49 s (bands at 132 k-points) on 4 vCPUs (Intel Xeon).", "r²SCAN single point with band energies, 3 runs (8 atoms, 432 k-points, bands at 320 k-points): 19 to 25 s each on 16 vCPUs (Intel Xeon), summing to 68 s.", "BoltzTraP2, band interpolation and Boltzmann transport, 3 runs (8 atoms, 7 bands): from 4 s (72 irreducible k-points) to 7 s (320 irreducible k-points) on 4 vCPUs (Intel Xeon), summing to 18 s.", "Together these used 25 vCPU-minutes."]}}